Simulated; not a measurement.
{"formula": "HfZrBiAs", "space_group": "P6_3mc", "property": "electric field gradients and quadrupole couplings", "method": {"name": "r²SCAN", "program": "dft", "known_error": "In our tests on 74 crystals, 83 quadrupole couplings of various elements lay typically 10% from the measured ones, and within 25% four times in five, though small ones can be far off."}, "notes": ["The gradients are for atoms at rest. Vzz is the tensor's principal value of largest size. A coupling is the size of eQVzz/h, for the isotope's tabulated quadrupole moment Q (Stone, IAEA, INDC(NDS)-0833, 2021, and for Bi arXiv:2503.19488). The gradients are calculated with harder PAW data than usual, which can change the gradients at elements other than Bi by about a tenth.", "Spin–orbit coupling is left out, which can move the gradients at and beside Hf and Bi. In our tests it moved some heavy elements' by next to nothing, and Bi's in Bi₂Se₃ by over half."], "caution": "Some of these results are doubtful; see the notes after them.", "structure": {"cell": {"a": 3.952, "c": 13.466}, "sites": [["Hf", "2b", "1/3", "2/3", 0], ["Zr", "2b", "1/3", "2/3", 0.2933], ["Bi", "2b", "1/3", "2/3", 0.6453], ["As", "2a", 0, 0, 0.399]], "relaxed_in": "r²SCAN", "starting_structure": "a calculated one from the Open Quantum Materials Database"}, "values": {"sites": {"Hf": {"Vzz_1e21_V_per_m2": -5.15, "asymmetry": 0.0, "isotope": "177Hf", "quadrupole_coupling_size_MHz": 420, "highest_NQR_line_MHz": 89.9}, "Zr": {"Vzz_1e21_V_per_m2": -1.78, "asymmetry": 0.0, "isotope": "91Zr", "quadrupole_coupling_size_MHz": 7.56, "highest_NQR_line_MHz": 2.27}, "Bi": {"Vzz_1e21_V_per_m2": -10.6, "asymmetry": 0.0, "Vzz_axis": "along c", "isotope": "209Bi", "quadrupole_coupling_size_MHz": 108, "highest_NQR_line_MHz": 18.1}, "As": {"Vzz_1e21_V_per_m2": 0.84, "asymmetry": 0.0, "isotope": "75As", "quadrupole_coupling_size_MHz": 6.3, "highest_NQR_line_MHz": 3.15}}}, "ground_state": {"method": "r²SCAN", "program": "dft", "energy_above_hull_meV_per_atom": 0, "magnetic_order": "none"}, "notes_on_the_results": {"notes": ["By Löwdin's projections, Bi's p orbital along the axis of Vzz holds 1.28 electrons, and the two across it 1.21 each on average. These counts move charge from anions to cations, so they compare only between sites with like neighbours, and to about 0.03 electron. In our tests an imbalance of under 0.2 electron followed the gradient poorly.", "At Hf, Zr and As, a coarser mesh of k-points may change the gradient by up to a quarter, or by 0.04 × 10²¹ V/m² where it is small."]}, "run_times": {"this_property": ["r²SCAN single point with electric field gradients (8 atoms, 2,646 k-points, 800 eV cutoff): 83 s on 16 vCPUs (Intel Xeon).", "r²SCAN single point with electric field gradients (8 atoms, 1,280 k-points, 800 eV cutoff): 2.5 min on 4 vCPUs (Intel Xeon).", "r²SCAN single point (8 atoms, 676 k-points): 46 s on 4 vCPUs (Intel Xeon).", "Together these used 35 vCPU-minutes."]}}